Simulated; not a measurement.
{"formula": "La3CoIn3Si2", "space_group": "P-62m", "property": "relaxed structure and formation energy", "method": {"name": "r²SCAN", "program": "dft", "known_error": "On magnetic metals in our tests, it missed measured formation enthalpies by 0.08 eV per atom and volumes by 2% on average. Its competing phases and elements may have used any of our builds. Put on one zero, their energies agreed within 0.13 meV per atom in nine of ten, but about one magnetic run in fifty ended in another state."}, "notes": ["A learned potential took the relaxation's first steps, and DFT finished it. No distortion of lower symmetry was looked for, except any that an order of spins or orbitals brings, so the crystal may be unstable against one.", "The hull is built from a list of measured and predicted phases of these elements, in the same method. Most of those were relaxed by a learned potential and then loosely by DFT, which in a few left the potential's cell as it was.", "In our tests the cohesive energies of 22 transition metals missed by 0.4 eV per atom on average, and a compound carries its elements' errors in proportion.", "The states at the Fermi level are averaged over about 0.1 eV.", "Our list of phases has no other structure of this formula, so none was compared.", "r²SCAN puts the magnetic metals Cr, Fe and Co too low in energy beside many of their compounds, so one that has been made can seem unstable, most of all where that element is among its competing phases. In our tests, the formation energies of CoSb, Co₂P, Zr₂Co, HfCo₂, FeGe, FeSi and Cr₃Si lay about 0.1 to 0.2 eV per atom above measured ones, but those of Pt's alloys with Cr or Fe (CrPt₃, FePt, FePt₃ and Fe₃Pt) lay about as far below.", "r²SCAN can give a metal moments that are too large, or that the real one lacks, and can choose the wrong order."], "values": {"formation_energy_eV_per_atom": -0.594, "energy_above_hull_meV_per_atom": 106, "cohesive_energy_eV_per_atom": 4.27, "band_gap_eV": 0.0, "states_at_fermi_level_per_eV_per_atom": 0.3, "unenhanced_sommerfeld_coefficient_mJ_per_K2_per_mol_of_atoms": 0.71, "density_g_per_cm3": 6.74, "volume_Å3_per_atom": 23.98, "magnetic_order": "antiferromagnetic", "kind_of_order_is_decided_in_this_method": true, "net_moment_μB_per_formula_unit": 0.0, "dimensions_of_bonding": 3, "is_polar": false, "nearest_neighbours_Å": {"Co–In": 2.85, "In–Si": 2.92, "La–Co": 3.0}, "neighbours": {"La": "1 Co at 3.00 Å, 4 Si at 3.19 Å, 6 In (4 at 3.43 and 2 at 3.50 Å) and 4 La at 3.95 Å", "Co": "6 In at 2.85 Å and 3 La at 3.00 Å", "In": "2 Co at 2.85 Å, 2 Si at 2.92 Å, 2 In at 3.09 Å and 6 La (4 at 3.43 and 2 at 3.50 Å)", "Si": "3 In at 2.92 Å and 6 La at 3.19 Å"}, "lowest_mixture_of_other_formulas": [{"formula": "La3In5", "space_group": "Cmcm", "share_of_atoms": 0.444, "formation_energy_eV_per_atom": -0.686, "structure_is_by_analogy": true}, {"formula": "LaCo2Si2", "space_group": "I4/mmm", "share_of_atoms": 0.278, "formation_energy_eV_per_atom": -0.653, "structure_is_from": "the Materials Project"}, {"formula": "La2InSi2", "space_group": "Pbam", "share_of_atoms": 0.278, "formation_energy_eV_per_atom": -0.769, "structure_is_from": "the Materials Project"}], "energy_above_that_mixture_meV_per_atom": 106}, "structure": {"cell": {"a": 7.482, "c": 4.451}, "sites": [["La", "3f", 0.4011, 0, 0], ["Co", "1a", 0, 0, 0], ["In", "3g", 0.7618, 0, 0.5], ["Si", "2d", "1/3", "2/3", 0.5]], "relaxed_in": "r²SCAN", "before_relaxation": {"source": "a guess, made by putting other elements into a known structure and scaling its cell", "space_group": "P-62m", "cell": {"a": 7.393, "c": 4.511}, "sites": [["La", "3f", 0.4171, 0, 0], ["Co", "1a", 0, 0, 0], ["In", "3g", 0.7678, 0, 0.5], ["Si", "2d", "1/3", "2/3", 0.5]]}}, "notes_on_the_results": {"notes": ["The formation energy is relative to double hcp La, ferromagnetic fcc Co (lower in r²SCAN than its usual form), tetragonal In and diamond Si."]}, "run_times": {"relaxation_and_ground_state": ["The learned potential PET-OMat, first guess at the structure, which DFT may not use (9 atoms): 8 s on 4 vCPUs (AMD EPYC).", "r²SCAN single point, 6 runs: from 8 s (9 atoms, 45 k-points, spin-polarised) to 50 s (9 atoms, 539 k-points, spin-polarised) on 4 vCPUs (AMD EPYC), summing to 2.5 min.", "r²SCAN single point, 3 runs (18 atoms, spin-polarised): from 20 s to 26 s (both of those: 144 k-points, light settings) on 16 vCPUs (AMD EPYC), summing to 70 s.", "r²SCAN relaxation, 2 runs (spin-polarised): 19 s (9 atoms, 225 k-points, 5 steps) and 19 s (18 atoms, 5×5×5 k-mesh, 4 steps) on 16 vCPUs (AMD EPYC).", "r²SCAN single point with band energies (18 atoms, 294 k-points, bands at 72 k-points, spin-polarised): 66 s on 16 vCPUs (AMD EPYC).", "Together these used 57 vCPU-minutes."]}}